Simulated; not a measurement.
{"formula": "Ho3Cu3Sb4", "space_group": "I-43d", "property": "orbital make-up of the electronic states", "method": {"name": "r²SCAN, with Löwdin's projections of the states", "program": "our DFT code", "known_error": "In our tests on 61 crystals, our DFT code and VASP agreed within 0.05 eV on a centre and 1 point on a share nine times in ten, but another choice of orbitals often changes a share by 10 to 60% of itself, and typically moves a centre by 0.1 eV, or by 0.3 for an early metal's d and 0.7 for a metal's p."}, "notes": ["Our DFT code projects the states on free atoms' orbitals, made orthogonal by Löwdin's method, and our own script averages over energy, so counts and shares are approximate.", "A shell's centre is the mean energy of the middle 80% of its filled states, over all its element's atoms, and its marks are the means around their 10% and 90% points. Its count includes its share of the bonds, so a formally empty shell has one too.", "Energies are from the valence-band top, and states are counted down to −12 eV, or −17 for Ho 5d, Sb 5s and Sb 5p. A shell may have gaps between its marks, so its centre is a mean and needn't be a level. Weight in a distant band can pull a mark far out, and the centre too.", "The shares of the highest filled and the lowest empty state are means over any states that are degenerate with them. Those within 0.3 eV can differ, since a flatter band nearby can outweigh that state.", "The rest of the states lies in shells that aren't named, such as most elements' outer s, or in no orbital, as between the atoms. Most metals' empty p shells aren't projected on, so their neighbours' counts and shares take in part of that weight.", "The d shell of Ho is wide enough to take in part of the neighbours' states, so its weight in the filled states can be too high.", "These states are calculated without spin–orbit coupling, which would split Sb 5p.", "The remaining notes are on the crystal's structure and ground state.", "Ho is calculated as trivalent, with its 4f electrons held in the core, so their moment and levels are left out. Its PAW file is pslibrary's, regenerated with an added f projector that was set by agreement with VASP.", "With spin–orbit coupling a gap in r²SCAN is usually too narrow, so it needn't be nearer the real one than the gap without.", "The ground state's values with spin–orbit coupling are our DFT code's without it, plus the changes that VASP finds in r²SCAN, since our DFT code can't add it with our PAW files that hold 4f electrons in the core."], "caution": "The crystal's structure or ground state is in some doubt; see the notes after the results.", "values": {"filled_shells": {"Ho 5d": {"electrons_per_atom": 2.2, "centre_eV": -2.87, "lower_mark_eV": null, "upper_mark_eV": -0.8}, "Cu 3d": {"electrons_per_atom": 9.7, "centre_eV": -3.62, "lower_mark_eV": -4.4, "upper_mark_eV": -2.6}, "Sb 5s": {"electrons_per_atom": 1.6, "centre_eV": -9.58, "lower_mark_eV": -10.8, "upper_mark_eV": -4.8}, "Sb 5p": {"electrons_per_atom": 3.8, "centre_eV": -2.94, "lower_mark_eV": -5.5, "upper_mark_eV": -0.7}}, "shares_within_0.3_eV_of_the_valence_band_top_percent": {"Sb 5p": 61, "Ho 5d": 25, "Cu 3d": 6, "Sb 5s": 1, "the rest": 7}, "shares_within_0.3_eV_of_the_conduction_band_bottom_percent": {"Ho 5d": 61, "Sb 5p": 17, "Cu 3d": 8, "Sb 5s": 1, "the rest": 14}, "shares_of_the_highest_filled_state_percent": {"Sb 5p": 61, "Ho 5d": 28, "Cu 3d": 5, "Sb 5s": 1, "the rest": 6}, "shares_of_the_lowest_empty_state_percent": {"Ho 5d": 63, "Sb 5p": 14, "Cu 3d": 9, "the rest": 14}}, "structure": {"cell": {"a": 9.512}, "sites": [["Ho", "12a", 0.375, 0, 0.25], ["Cu", "12b", 0.875, 0, 0.25], ["Sb", "16c", 0.0788, 0.0788, 0.0788]], "relaxed_in": "r²SCAN", "starting_structure": "a calculated one from the Materials Project"}, "ground_state": {"method": "r²SCAN", "program": "our DFT code", "energy_above_hull_meV_per_atom": 0, "magnetic_order_without_4f_moments": "none"}, "notes_on_the_results": {"notes": ["Part of Ho 5d lies far down, among the s bands, which pull its lower mark down to −8.1 eV, so that isn't given as a value.", "The remaining notes are on the crystal's structure and ground state.", "The ground state's band edges weren't searched for again with spin–orbit coupling, so its gap with that may be too wide.", "Without spin–orbit coupling, a narrow gap in r²SCAN of a compound of Sb, Te, Hg or Tl can be too wide as well as too narrow."]}, "run_times": {"this_property": ["Our DFT code, r²SCAN single point with density of states (20 atoms, 5×5×5 k-mesh, 9×9×9 k-mesh for the density of states): 67 s on 16 vCPUs (AMD EPYC)."]}}